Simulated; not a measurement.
{"formula": "AgMgTe2", "space_group": "Amm2", "property": "orbital make-up of the electronic states", "method": {"name": "r²SCAN+rVV10, with Löwdin's projections of the states", "program": "our DFT code", "known_error": "In our tests on 61 crystals, our DFT code and VASP agreed within 0.05 eV on a centre and 1 point on a share nine times in ten, but another choice of orbitals often changes a share by 10 to 60% of itself, and typically moves a centre by 0.1 eV, or by 0.3 for an early metal's d and 0.7 for a metal's p."}, "notes": ["Our DFT code projects the states on free atoms' orbitals, made orthogonal by Löwdin's method, and our own script averages over energy, so counts and shares are approximate.", "A shell's centre is the mean energy of the middle 80% of its filled states, over all its element's atoms, and its marks are the means around their 10% and 90% points. Its count includes its share of the bonds, so a formally empty shell has one too.", "Energies are from the Fermi level, and states are counted down to −12 eV, or −17 for Te 5s and Te 5p. A shell may have gaps between its marks, so its centre is a mean and needn't be a level. Weight in a distant band can pull a mark far out, and the centre too.", "Densities of states are of both spins, and are converged to about 5%, except beside narrow peaks and in dips. Those at the Fermi level are averaged over about 0.1 eV, so beside a steep edge they take in its tail.", "The rest of the states lies in shells that aren't named, such as most elements' outer s, or in no orbital, as between the atoms. Most metals' empty p shells aren't projected on, so their neighbours' counts and shares take in part of that weight.", "These states are calculated without spin–orbit coupling, which would split Te 5p."], "structure": {"cell": {"a": 5.381, "b": 5.621, "c": 6.971}, "sites": [["Ag", "2a", 0, 0, 0], ["Mg", "2b", 0.5, 0, 0.2607], ["Te", "2a", 0, 0, 0.4156], ["Te", "2b", 0.5, 0, 0.8529]], "relaxed_in": "r²SCAN+rVV10", "starting_structure": "a calculated one from the Alexandria database"}, "values": {"filled_shells": {"Ag 4d": {"electrons_per_atom": 9.8, "centre_eV": -4.31, "lower_mark_eV": -5.0, "upper_mark_eV": -2.9}, "Te 5s": {"electrons_per_atom": 1.9, "centre_eV": -10.91, "lower_mark_eV": -11.5, "upper_mark_eV": -7.9}, "Te 5p": {"electrons_per_atom": 4.9, "centre_eV": -2.33, "lower_mark_eV": -4.8, "upper_mark_eV": -0.5}}, "states_at_the_fermi_level_per_eV_per_atom": 0.39, "mean_states_per_eV_per_atom_in_ranges_from_the_fermi_level": {"−1.5 to 0 eV": 0.71, "−0.3 to 0 eV": 0.52, "0 to 0.3 eV": 0.29, "0 to 1.5 eV": 0.17}, "shares_at_the_fermi_level_percent": {"Te 5p": 83, "Ag 4d": 10, "Te 5s": 1, "the rest": 6}, "states_at_the_fermi_level_per_eV_per_atom_of_its_element": {"Ag 4d": 0.16, "Te 5s": 0.007, "Te 5p": 0.65}}, "ground_state": {"method": "r²SCAN+rVV10", "program": "our DFT code", "energy_above_hull_meV_per_atom": 107, "magnetic_order": "none"}, "notes_on_the_results": {"notes": ["Within 1.5 eV of the Fermi level the density of states, per eV and atom and averaged over about 0.1 eV, is highest (0.94) at −1.25 eV. Within 1.5 eV of the Fermi level it is lowest (0.073) at the upper end of that range."]}, "run_times": {"this_property": ["Our DFT code, r²SCAN+rVV10 single point with density of states (4 atoms, 448 k-points, 2,700-point k-mesh for the density of states): 14 s on 16 vCPUs (AMD EPYC)."]}}